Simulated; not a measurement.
{"formula": "Sr2AgIn5", "space_group": "Cmcm", "property": "electric field gradients and quadrupole couplings", "method": {"name": "r²SCAN", "program": "dft", "known_error": "In our tests on 74 crystals, 83 quadrupole couplings of various elements lay typically 10% from the measured ones, and within 25% four times in five, though small ones can be far off."}, "notes": ["The gradients are for atoms at rest. Vzz is the tensor's principal value of largest size. A coupling is the size of eQVzz/h, for the isotope's tabulated quadrupole moment Q (Stone, IAEA, INDC(NDS)-0833, 2021). A site's number counts its element's sites in the structure's order.", "Spin–orbit coupling is left out, which can move the gradients at and beside In. In our tests it moved some heavy elements' by next to nothing, and Bi's in Bi₂Se₃ by over half."], "caution": "Some of these results are doubtful; see the notes after them.", "structure": {"cell": {"a": 4.794, "b": 18.484, "c": 10.25}, "sites": [["Sr", "4a", 0, 0, 0], ["Sr", "4c", 0, 0.197, 0.25], ["Ag", "4c", 0, 0.554, 0.25], ["In", "4c", 0, 0.4067, 0.25], ["In", "8f", 0, 0.1926, 0.6043], ["In", "8f", 0, 0.3575, 0.5325]], "relaxed_in": "r²SCAN", "starting_structure": "a calculated one from the Alexandria database"}, "values": {"sites": {"Sr1": {"Vzz_1e21_V_per_m2": 2.35, "asymmetry": 0.02, "isotope": "87Sr", "quadrupole_coupling_size_MHz": 17.4, "highest_NQR_line_MHz": 2.89}, "Sr2": {"Vzz_1e21_V_per_m2": -2.31, "asymmetry": 0.78, "isotope": "87Sr", "quadrupole_coupling_size_MHz": 17.1, "highest_NQR_line_MHz": 2.7}, "Ag": {"Vzz_1e21_V_per_m2": 10.7, "asymmetry": 0.1}, "In1": {"Vzz_1e21_V_per_m2": 8.32, "asymmetry": 0.51, "Vzz_axis": "along a", "isotope": "115In", "quadrupole_coupling_size_MHz": 155, "highest_NQR_line_MHz": 25.3}, "In2": {"Vzz_1e21_V_per_m2": -7.81, "asymmetry": 0.82, "Vzz_axis": "at 55° to its shortest bond (to In)", "isotope": "115In", "quadrupole_coupling_size_MHz": 146, "highest_NQR_line_MHz": 22.9}, "In3": {"Vzz_1e21_V_per_m2": 6.07, "asymmetry": 0.23, "Vzz_axis": "at 82° to its shortest bond (to Ag)", "isotope": "115In", "quadrupole_coupling_size_MHz": 113, "highest_NQR_line_MHz": 18.8}}}, "ground_state": {"method": "r²SCAN", "program": "dft", "energy_above_hull_meV_per_atom": 56, "magnetic_order": "none"}, "notes_on_the_results": {"notes": ["By Löwdin's projections, In1's p orbital along the axis of Vzz holds 0.63 electrons, and the two across it 0.71 each on average; In2's p orbital along the axis of Vzz holds 0.76 electrons, and the two across it 0.63 each on average; In3's p orbital along the axis of Vzz holds 0.69 electrons, and the two across it 0.80 each on average. These counts move charge from anions to cations, so they compare only between sites with like neighbours, and to about 0.03 electron. In our tests an imbalance of under 0.2 electron followed the gradient poorly.", "At Sr1, Sr2 and Ag, a coarser mesh of k-points may change the gradient by up to a quarter, or by 0.04 × 10²¹ V/m² where it is small.", "Where the asymmetry is near 1, Vzz's sign and axis say little."]}, "run_times": {"this_property": ["r²SCAN single point with electric field gradients, 2 runs (16 atoms): 26 s (540 k-points) and 28 s (270 k-points) on 16 vCPUs (Intel Xeon).", "r²SCAN single point (16 atoms, 270 k-points): 25 s on 16 vCPUs (AMD EPYC).", "Together these used 21 vCPU-minutes."]}}